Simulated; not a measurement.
{"formula": "K3AcSc2Te6", "space_group": "C2/m", "property": "relaxed structure and formation energy", "method": {"name": "r²SCAN+rVV10", "program": "dft", "known_error": "On compounds with a large volume per atom in our tests, it missed measured formation enthalpies by 0.06 eV per atom and volumes by 1.7% on average."}, "notes": ["A learned potential took the relaxation's first steps, and DFT finished it. No distortion of lower symmetry was looked for, except any that an order of spins or orbitals brings, so the crystal may be unstable against one.", "The values with spin–orbit coupling rest on a further run, with no atom moved. All the others leave it out.", "The hull is built from a list of measured and predicted phases of these elements, in the same method. Most of those were relaxed by a learned potential and then loosely by DFT, which in a few left the potential's cell as it was.", "In our tests the cohesive energies of 22 transition metals missed by 0.4 eV per atom on average, and a compound carries its elements' errors in proportion.", "A label such as K1 counts that element's sites, in the structure's order.", "The formation energy is relative to bcc K, hcp Sc (ferromagnetic in r²SCAN+rVV10, unlike the real metal; the moments lower that metal by about 40 meV per Sc atom), fcc Ac and trigonal Te.", "Our list of phases has no other structure of this formula, so none was compared.", "Actinium has no stable isotope, so this crystal is radioactive.", "The gap in r²SCAN+rVV10 is typically 20 to 30% too narrow, by our tests.", "With spin–orbit coupling a gap in r²SCAN+rVV10 is usually too narrow, so it needn't be nearer the real one than the gap without."], "structure": {"cell": {"a": 7.735, "b": 13.408, "c": 8.511, "beta": 107.89}, "sites": [["K", "2a", 0, 0, 0], ["K", "4g", 0, 0.3424, 0], ["Sc", "4h", 0, 0.168, 0.5], ["Ac", "2d", 0, 0.5, 0.5], ["Te", "4i", 0.2057, 0, 0.7059], ["Te", "8j", 0.2479, 0.1816, 0.2909]], "relaxed_in": "r²SCAN+rVV10", "before_relaxation": {"source": "a calculated one from the Alexandria database", "space_group": "C2/m", "cell": {"a": 7.787, "b": 13.504, "c": 8.645, "beta": 107.74}, "sites": [["K", "2a", 0, 0, 0], ["K", "4g", 0, 0.3409, 0], ["Sc", "4h", 0, 0.1678, 0.5], ["Ac", "2d", 0, 0.5, 0.5], ["Te", "4i", 0.205, 0, 0.7034], ["Te", "8j", 0.2493, 0.1816, 0.2948]]}}, "values": {"formation_energy_eV_per_atom": -1.546, "energy_above_hull_meV_per_atom": 30, "cohesive_energy_eV_per_atom": 4.05, "band_gap_eV": 1.46, "gap_is_direct": false, "least_direct_gap_eV": 1.98, "density_g_per_cm3": 4.74, "volume_Å3_per_atom": 35.0, "magnetic_order": "none", "formation_energy_with_spin_orbit_eV_per_atom": -1.539, "band_gap_with_spin_orbit_eV": 1.19, "least_direct_gap_with_spin_orbit_eV": 1.71, "dimensions_of_bonding": 3, "is_polar": false, "nearest_neighbours_Å": {"Sc–Te": 2.98, "Ac–Te": 3.27, "K–Te": 3.35}, "neighbours": {"K1": "6 Te (2 at 3.35 and 4 at 3.58 Å) [KTe₆ octahedron, angles 76 to 104°]", "K2": "6 Te (2 at 3.40, 2 at 3.52 and 2 at 3.61 Å) [KTe₆ octahedron, angles 75 to 106°]", "Sc": "6 Te (2 at 2.98, 2 at 2.99 and 2 at 3.00 Å) [ScTe₆ octahedron, angles 82 to 95°]", "Ac": "6 Te (2 at 3.27 and 4 at 3.28 Å) [AcTe₆ octahedron, angles 84 to 96°]", "Te1": "2 Sc at 2.99 Å, 1 Ac at 3.27 Å and 3 K (1 at 3.35 and 2 at 3.52 Å)", "Te2": "2 Sc at 2.98 and 3.00 Å, 1 Ac at 3.28 Å and 3 K (1 at 3.40, 1 at 3.58 and 1 at 3.61 Å)"}, "lowest_mixture_of_other_formulas": [{"formula": "KScTe2", "space_group": "R-3m", "share_of_atoms": 0.667, "formation_energy_eV_per_atom": -1.485, "structure_is_by_analogy": true}, {"formula": "KAcTe2", "space_group": "R-3m", "share_of_atoms": 0.333, "formation_energy_eV_per_atom": -1.76, "structure_is_by_analogy": true}], "energy_above_that_mixture_meV_per_atom": 30}, "notes_on_the_results": {"notes": ["Through its 6 Te, Sc shares edges with 3 Sc and 3 Ac. Through its 6 Te, Ac shares edges with 6 Sc. That count leaves out K.", "No moments survive from a start with parallel spins.", "The band gap is indirect, from Γ to the zone-boundary point k = (0, 1, 0). The least direct gap lies at Γ. Here k is in the reciprocal axes of the conventional cell."]}, "run_times": {"relaxation_and_ground_state": ["The learned potential PET-MAD, first guess at the structure, which DFT may not use (12 atoms): 9 s on 4 vCPUs (Intel Xeon).", "r²SCAN+rVV10 single point, 2 runs (12 atoms): 41 s (18 k-points) and 66 s (3×3×3 k-mesh, spin-polarised) on 4 vCPUs (Intel Xeon).", "r²SCAN+rVV10 single point (12 atoms, 100 k-points): 28 s on 16 vCPUs (Intel Xeon).", "r²SCAN+rVV10 relaxation (12 atoms, 3×3×3 k-mesh, 9 steps): 81 s on 16 vCPUs (Intel Xeon).", "r²SCAN+rVV10 single point with band energies, 2 runs (12 atoms, 3×3×3 k-mesh): 12 s (bands at 81 k-points) and 27 s (bands at 51 k-points) on 16 vCPUs.", "r²SCAN+rVV10 single point with band energies (12 atoms, 3×3×3 k-mesh, bands at 8 k-points): 48 s on 4 vCPUs (Intel Xeon).", "r²SCAN+rVV10+SOC single point with band energies, 2 runs (12 atoms, 18 k-points): 40 s (bands at 11 k-points) and 14 min (with a search for the band edges over many further k-points) on 16 vCPUs.", "Together these used 4.7 vCPU-hours."]}}